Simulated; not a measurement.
{"material": "amorphous Nb₄₈Hf₂₆Y₂₀Zr₆ oxide", "nominal_atomic_percent": {"Hf": 8.28, "Nb": 15.29, "O": 68.15, "Y": 6.37, "Zr": 1.91}, "how_its_cells_were_made": "The learned potential PET-MAD-S 1.6 cooled 6 melts of about 102 atoms (starting temperature 3600 to 4500 K) at 79 to 99 K/ps, with its pressure corrected to DFT's, to 45% of their starting temperature, and then to 300 K in a few ps. VASP, in r²SCAN+rVV10 without spin, then relaxed each glass's atoms and volume at 0 K. Springs kept the hot anions from pairing. So fast a quench leaves more disorder than a real glass has, and the composition may really crystallise or unmix.", "cell": "Number 2 of 6. One cell's values scatter about the glass's.", "atoms_in_the_cell": {"Hf": 8, "Nb": 16, "O": 69, "Y": 6, "Zr": 2}, "structure": {"method": "A learned potential's quench, last relaxed in r²SCAN+rVV10 by our DFT code.", "cubic_cell_side_angstrom": 10.939, "positions_angstrom": {"Hf": [[9.9, 0.82, 5.04], [1.37, 10.24, 3.36], [5.3, 0.89, 1.47], [5.85, 3.59, 9.61], [5.45, 5.32, 3.0], [7.65, 9.73, 6.94], [9.64, 10.02, 1.67], [4.64, 1.96, 6.29]], "Nb": [[8.23, 5.68, 0.81], [8.71, 0.92, 10.32], [6.22, 5.42, 6.24], [10.8, 7.26, 3.85], [4.46, 9.5, 5.21], [2.78, 2.5, 2.85], [9.25, 5.73, 5.87], [1.78, 6.75, 9.98], [0.88, 0.47, 8.22], [7.1, 2.68, 4.06], [1.59, 2.21, 5.84], [10.53, 4.45, 9.13], [4.54, 8.12, 8.1], [7.28, 8.15, 3.68], [2.8, 6.92, 1.95], [3.12, 5.08, 5.41]], "O": [[1.06, 9.54, 8.17], [3.6, 6.02, 3.78], [9.22, 9.96, 10.63], [10.44, 7.22, 6.02], [3.25, 8.54, 6.31], [1.08, 1.36, 3.88], [7.05, 10.32, 8.76], [9.1, 8.79, 7.65], [7.06, 4.53, 10.92], [9.7, 5.7, 10.23], [2.52, 8.76, 2.26], [7.99, 7.4, 10.85], [4.22, 9.81, 8.82], [6.59, 4.22, 7.76], [4.81, 10.17, 0.4], [4.52, 6.04, 6.69], [6.26, 6.44, 4.5], [7.34, 1.95, 9.19], [2.79, 7.27, 8.39], [8.59, 0.59, 6.48], [9.39, 1.19, 1.05], [3.24, 7.79, 10.91], [1.4, 3.14, 1.85], [6.92, 3.96, 2.76], [0.95, 8.66, 4.67], [4.18, 4.45, 9.55], [6.62, 2.19, 5.89], [7.0, 6.57, 2.07], [9.51, 4.91, 1.86], [5.62, 7.39, 9.35], [7.94, 4.29, 5.38], [4.2, 3.6, 2.46], [0.7, 10.44, 1.46], [10.06, 0.64, 8.83], [10.58, 2.69, 5.5], [5.81, 8.58, 6.72], [6.98, 0.48, 0.29], [9.65, 2.96, 9.71], [10.29, 8.16, 2.31], [8.84, 2.09, 3.74], [0.75, 8.18, 10.6], [7.69, 6.54, 6.69], [7.69, 9.17, 2.14], [1.85, 6.09, 6.09], [0.36, 6.78, 8.48], [2.01, 0.81, 9.71], [7.78, 9.4, 4.91], [3.38, 1.93, 4.73], [1.27, 6.37, 3.07], [8.76, 7.0, 4.17], [1.4, 4.65, 9.52], [10.17, 10.44, 3.61], [1.9, 5.82, 0.73], [10.42, 5.27, 4.45], [6.11, 1.3, 3.26], [5.2, 4.14, 5.0], [0.57, 0.4, 6.19], [1.88, 3.83, 4.44], [0.82, 2.58, 7.79], [9.66, 4.61, 7.42], [5.01, 2.07, 10.85], [3.28, 0.86, 1.96], [2.71, 1.12, 7.07], [4.63, 6.47, 1.54], [4.86, 1.98, 8.34], [5.23, 0.04, 6.05], [5.38, 8.74, 3.71], [3.15, 10.35, 4.32], [3.11, 3.56, 6.71]], "Y": [[2.42, 9.89, 0.16], [2.78, 2.93, 8.97], [9.67, 8.04, 9.54], [5.91, 8.04, 0.48], [10.66, 3.55, 3.17], [8.31, 2.71, 7.32]], "Zr": [[1.26, 7.93, 6.9], [5.57, 0.36, 9.5]]}}, "density": {"method": "The volume that VASP's r²SCAN+rVV10 gave after the learned potential's quench.", "known_error": "It was 4% from the measured density (root mean square) in 45 oxide glasses and dense films.", "g_per_cm3": 6.01}, "thermal_conductivity": {"method": "Calculated by the harmonic theory of Allen and Feldman, in r²SCAN+rVV10 without spin, by our plane-wave PAW DFT code. That relaxed the cell's atoms again at its volume, to 0.003 eV/Å, and found its force constants by perturbation theory, at 500 eV and Γ. They were interpolated to 4×4×4 wavevectors, with the long-ranged forces of the Born charges. A mode's diffusivity sums its couplings to the others by the heat flux, and we gave that sum's delta function a Gaussian's standard deviation of 1.1 meV, which is four spacings of the lower half of the modes. The modes have Bose–Einstein statistics, and the structure is frozen at every temperature. Anharmonicity, the long free paths of sound waves, any electrons' heat and a film's interfaces are left out.", "known_error": "It usually reads low, and it failed its check on films. For about 55 bulk oxide glasses at room temperature, it gave a median 0.8 of the measured value, and 0.65 to 1.1 for eight in ten. About a quarter of those were measured as diffusivities, which we multiplied by our own heat capacities. For 19 oxide and nitride films the median was 0.8 too, but that range was 0.5 to 1.6, and it predicted the changes between one laboratory's films no better than assuming none. In–Zn and In–Ga–Zn oxides read 0.45 to 0.75, and no oxide of Hf or Zr could be checked. Other temperatures are nearly unchecked, and the cold values can be much lower still, as Si₃N₄'s was at 100 K.", "at_300_k_w_per_m_k": 0.824, "along_x_y_and_z_at_300_k_w_per_m_k": [0.905, 0.766, 0.802], "by_temperature_w_per_m_k": {"100 K": 0.412, "150 K": 0.566, "200 K": 0.68, "250 K": 0.763, "300 K": 0.824, "400 K": 0.902, "500 K": 0.947, "600 K": 0.974}}, "dielectric_response": {"method": "Perturbation theory in r²SCAN+rVV10 by our DFT code, on a shifted 2×2×2 mesh, with the ions' part from the harmonic modes at Γ. One soft mode can dominate that part in a cell.", "known_error": "These weren't themselves checked against measurements. In 356 oxide cells both constants were a median 2% above those of a method in VASP, whose static constant erred by about 25% against measured oxides. That one was 1.6 to 1.8 times too high for five of nine films with much La or Zr, and only 0.4 to 0.6 of the four highest measured constants, those of Nb₂O₅, SrTa₂O₆, LaLuO₃ and a bismuth borate.", "electronic_dielectric_constant": 4.57, "static_dielectric_constant": 24.0, "mean_born_charges_e": {"Hf": 5.22, "Nb": 5.73, "O": -2.45, "Y": 4.07, "Zr": 5.49}}, "run_times": ["r²SCAN+rVV10 relaxation, perturbation theory with a field and Allen–Feldman sums in our DFT code (101 atoms): 855 s on 16 vCPUs (Intel Xeon)."]}